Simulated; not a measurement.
{"formula": "Fe4O2(O3)(AsO4)3(O2)2", "space_group": "Cmm2", "property": "altermagnetism and spin splitting", "method": {"name": "r²SCAN+U (U = 2.5 eV on Fe)", "program": "dft", "known_error": "Its classing of a given order agreed with a second analysis for all 137 antiferromagnets in our tests, so it is as sure as the calculated order and structure."}, "notes": ["These values belong to the calculated collinear order, which may well not be the real one, and another order would have others.", "In the calculated order, spins are parallel out to 3.19 Å, and opposed in all of the Fe1–Fe2 pairs at 3.54 Å and in none of the Fe1–Fe1 pairs at 4.36 Å. An element's sites are numbered as they come in the structure. The real crystal's pattern can be another.", "The remaining notes are on the crystal's structure and ground state.", "In our tests on oxides, the gap in r²SCAN with a U missed measured ones by 0.5 eV on average, and was about as often too wide as too narrow.", "r²SCAN+U can choose the wrong magnetic order, or give one to a crystal that really has none."], "caution": "The crystal's structure or ground state is in some doubt; see the notes after the results.", "values": {"is_altermagnet": false, "largest_spin_moment_within_a_sphere_μB": 3.84}, "structure": {"cell": {"a": 11.324, "b": 11.862, "c": 7.765}, "sites": [["Fe", "4d", 0.1924, 0, 0], ["Fe", "4e", 0, 0.1343, 0.2957], ["As", "2a", 0, 0, 0.6612], ["As", "4c", 0.25, 0.25, 0.1416], ["O", "2b", 0, 0.5, 0.2468], ["O", "4d", 0.092, 0, 0.1906], ["O", "4d", 0.1208, 0, 0.7855], ["O", "4d", 0.405, 0, 0.3306], ["O", "4e", 0, 0.1147, 0.5347], ["O", "4e", 0, 0.2393, 0.8838], ["O", "4e", 0, 0.3219, 0.7937], ["O", "8f", 0.1287, 0.2337, 0.2624], ["O", "8f", 0.2275, 0.3636, 0.0143]], "relaxed_in": "r²SCAN+U (U = 2.5 eV on Fe)", "starting_structure": "a calculated one from the Alexandria database"}, "ground_state": {"method": "r²SCAN+U", "program": "dft", "energy_above_hull_meV_per_atom": 107, "magnetic_order": "antiferromagnetic", "kind_of_order_is_decided_in_this_method": false}, "notes_on_the_results": {"notes": ["It isn't an altermagnet, since a translation takes one spin's atoms to the other's, which makes the two spins' bands the same at every k-point. None of the orders that were searched is one.", "The remaining notes are on the crystal's structure and ground state.", "The crystal's relaxation moved far from the starting structure.", "The crystal holds O₂ or O₃ units that are hardly reduced. They gain from oxygen's fitted energy without having reacted, so it looks more stable than it is.", "The magnetic order is undecided, since the lowest states are too close to rank with confidence."]}}